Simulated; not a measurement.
{"formula": "Ga2Te3", "space_group": "P2_1/c", "property": "spin–orbit splittings at the band edges", "method": {"name": "r²SCAN with spin–orbit coupling", "program": "dft", "known_error": "In our tests on 11 semiconductors with no atom heavier than tellurium, r²SCAN's split-off energies were typically 5% under the measured ones (in Carrier and Wei, arXiv:cond-mat/0403409), while its gaps are usually too narrow, and its spin splittings have had only one test against measurement (Sakano et al., arXiv:1205.3005)."}, "notes": ["The bands, and so the gap, were made self-consistent with spin–orbit coupling, with no atom moved.", "The crystal has an inversion, which with time reversal keeps every level twofold, so no band's spins are split.", "Coordinates of k are in the reciprocal axes of the conventional cell.", "The remaining notes are on the crystal's structure and ground state.", "Without spin–orbit coupling, a narrow gap in r²SCAN+rVV10 of a compound of Sb, Te, Hg or Tl can be too wide as well as too narrow.", "With spin–orbit coupling a gap in r²SCAN+rVV10 is usually too narrow, so it needn't be nearer the real one than the gap without."], "caution": "The crystal's structure or ground state is in some doubt; see the notes after the results.", "values": {"r²SCAN_gap_without_the_coupling_eV": 1.15, "r²SCAN_gap_with_the_coupling_eV": 1.02, "valence_top_at": "Γ", "conduction_bottom_at": "near k = (0.32, 0, 0.29)", "valence_spin_splitting_meV": 0, "valence_spin_splitting_coefficient_α_eV_Å": 0, "conduction_spin_splitting_meV": 0, "conduction_spin_splitting_coefficient_α_eV_Å": 0}, "measured": ["Measured on Ga2Te3 (defect zincblende, F-43m): band gap 1.35 eV.", "Measured on Ga2Te3 (F-43m): band gap 1.1 eV (298 K)."], "structure": {"cell": {"a": 7.181, "b": 12.761, "c": 14.29, "beta": 89.54}, "sites": [["Ga", "4e", 0.0705, 0.0594, 0.3204], ["Ga", "4e", 0.0838, 0.7437, 0.3165], ["Ga", "4e", 0.4178, 0.0967, 0.6896], ["Ga", "4e", 0.4307, 0.0896, 0.1729], ["Te", "4e", 0.0732, 0.0635, 0.1317], ["Te", "4e", 0.0866, 0.7359, 0.1374], ["Te", "4e", 0.0942, 0.1013, 0.5978], ["Te", "4e", 0.4092, 0.7469, 0.9051], ["Te", "4e", 0.406, 0.0854, 0.8689], ["Te", "4e", 0.4281, 0.0843, 0.3615]], "relaxed_in": "r²SCAN+rVV10", "starting_structure": "a guess, made by putting other elements into another crystal's structure, and relaxing or resizing it with learned potentials"}, "ground_state": {"method": "r²SCAN+rVV10", "program": "dft", "energy_above_hull_meV_per_atom": 17, "magnetic_order": "none"}, "notes_on_the_results": {"notes": ["Without the coupling, neither edge is a threefold level that lies clear of the other bands, so no split-off energy is given.", "The remaining notes are on the crystal's structure and ground state.", "The crystal lies 17 meV per atom above another structure of this formula, one from the Materials Project in space group Cc.", "The ground state's band edges weren't searched for again with spin–orbit coupling, so its gap with that may be too wide."]}, "run_times": {"this_property": ["r²SCAN single point (40 atoms, 8 k-points): 43 s on 4 vCPUs (AMD EPYC).", "r²SCAN single point (40 atoms, 45 k-points): 32 s on 16 vCPUs (AMD EPYC).", "r²SCAN single point with band energies, 2 runs (40 atoms, 8 k-points): 23 s (bands at 15 k-points) and 78 s (bands at 57 k-points) on 16 vCPUs (AMD EPYC).", "r²SCAN+SOC single point with band energies (40 atoms, 8 k-points, with a search for the band edges over many further k-points): 93 s on 16 vCPUs (AMD EPYC).", "Together these used 63 vCPU-minutes."]}}